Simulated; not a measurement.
{"formula": "RhGe", "space_group": "Pnma", "property": "relaxed structure and ground state", "method": {"name": "r²SCAN", "program": "VASP 6.6.1", "in_general": "The crystal is relaxed with density functional theory in VASP, a plane-wave PAW code, using r²SCAN, a meta-GGA functional, with spin. DFT starts from a learned potential's guess (PET-MAD or PET-OMat) where that lies near the starting structure, and from the starting structure too where the guess goes far. A few collinear magnetic orders are tried wherever a moment survives, and the relaxation keeps the starting symmetry unless such an order lowers it. All this is at 0 K, for perfectly ordered crystals, without zero-point energy, spin–orbit coupling, a Hubbard U or long-range dispersion forces. VASP gives the energies, forces and stresses, and our own optimiser moves the atoms and the cell, with the stress corrected for the finite cutoff."}, "values": {"volume_Å3_per_atom": 15.1, "density_g_per_cm3": 9.65, "formation_energy_eV_per_atom": -0.561, "cohesive_energy_eV_per_atom": 5.21, "band_gap_eV": 0.0, "magnetic_order": "none"}, "structure": {"cell": {"a": 5.665, "b": 3.314, "c": 6.435}, "sites": [["Rh", "4c", 0.0047, 0.25, 0.2036], ["Ge", "4c", 0.1925, 0.25, 0.5653]], "relaxed_in": "r²SCAN", "starting_structure": "a measured one from the Crystallography Open Database", "before_relaxation": {"space_group": "Pnma", "cell": {"a": 5.7, "b": 3.25, "c": 6.48}, "sites": [["Rh", "4c", 0.007, 0.25, 0.202], ["Ge", "4c", 0.191, 0.25, 0.564]]}}, "measured": ["Measured at an unlisted temperature: a = 5.700 Å, b = 3.250 Å and c = 6.480 Å (Wyckoff, Crystal Structures, volume 1, 1963; COD 9008941). The relaxed volume is 0.6% larger. In the measured cell, the relaxed fractional coordinates put every atom within 0.02 Å of its measured place."], "notes_on_the_results": {"notes": ["Relaxed RhGe: space group Pnma, 8 atoms in the primitive cell, 15.10 Å³ per atom, 9.65 g/cm³", "Neighbours: Rh has 6 Ge at 2.47 to 2.56 Å and 4 Rh (2 at 2.89 and 2 at 3.10 Å). Ge has 6 Rh at 2.47 to 2.56 Å and 2 Ge at 2.86 Å.", "Formation energy: −0.561 eV per atom, from fcc Rh (space group Fm-3m) and Ge (space group Fd-3m).", "Cohesive energy: 5.21 eV per atom, from free atoms. The elements' own are Rh 5.42, Ge 3.87. These all leave out spin–orbit coupling, which usually lowers a free atom's energy more than a bound one's, and so would probably lower the crystal's cohesive energy by up to about 0.15 eV per atom.", "Magnetism: no moments. No lower state came from starting with parallel spins.", "Band gap (r²SCAN): none, so it is a metal. The density of states at the Fermi level, averaged over about 0.1 eV, is 0.48 per eV per atom."]}, "run_times": {"this_calculation": ["VASP, r²SCAN single point, 3 runs (8 atoms, light settings): from 98 s (200 k-points) to 3.4 min (200 k-points, spin-polarised) on 4 vCPUs (AMD EPYC), summing to 6.7 min.", "VASP, r²SCAN single point (8 atoms, 400 k-points): 2.1 min on 16 vCPUs (AMD EPYC).", "The learned potential PET-OMat, finite-difference Hessian to precondition DFT's relaxation (8 atoms): 10 s on 4 vCPUs (Intel Xeon).", "VASP, r²SCAN relaxation (8 atoms, 168 k-points, 5 steps): 5.4 min on 16 vCPUs (AMD EPYC).", "VASP, r²SCAN single point with band energies (8 atoms, 360 k-points, bands at 184 k-points): 6.5 min on 16 vCPUs (Intel Xeon).", "Together these used 4.2 vCPU-hours."]}}